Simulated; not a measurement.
{"formula": "Mg3AuGa3Ge2", "space_group": "P-62m", "property": "Mössbauer parameters", "of": {"nucleus": "197Au"}, "method": {"name": "r²SCAN", "program": "dft", "known_error": "Those of linear gold(I) were 11 to 38% too small, and those of square-planar gold(III) up to 1.9 mm/s off, most of all where the measured one is near zero."}, "notes": ["The parameters are for atoms at rest. Velocities are for the γ ray of 77.3 keV.", "The line was fitted to shifts from −1.47 to +2.45 mm/s, so one outside that range may be further off.", "The values leave out spin–orbit coupling."], "values": {"sites": {"Au": {"isomer_shift_mm_per_s": null, "quadrupole_splitting_mm_per_s": 0}}}, "structure": {"cell": {"a": 6.798, "c": 4.1}, "sites": [["Mg", "3f", 0.4055, 0, 0], ["Au", "1a", 0, 0, 0], ["Ga", "3g", 0.7471, 0, 0.5], ["Ge", "2d", "1/3", "2/3", 0.5]], "relaxed_in": "r²SCAN", "starting_structure": "a calculated one from the Alexandria database"}, "ground_state": {"method": "r²SCAN", "program": "dft", "energy_above_hull_meV_per_atom": 40, "magnetic_order": "none"}, "notes_on_the_results": {"notes": ["At Au the isomer shift comes out as +4.33 mm/s.", "By Löwdin's projections in the DFT code, Au's d orbitals hold 9.57 electrons. These counts move charge from anions to cations, so they compare only between sites with like neighbours, and to about 0.03 electron.", "The isomer shift is against a source in Pt, from the density at the nucleus by a straight line that is fitted to the measured shifts of 12 sites. It misses those by nearly a fifth of their range, so the shift isn't given as a value."]}, "run_times": {"this_property": ["r²SCAN single point with electric field gradients (9 atoms, 2,880 k-points): 67 s on 4 vCPUs (Intel Xeon).", "r²SCAN single point with electric field gradients on a coarser k-mesh as a check (9 atoms, 1,600 k-points): 84 s on 4 vCPUs (Intel Xeon).", "r²SCAN single point (9 atoms, 768 k-points): 26 s on 4 vCPUs (AMD EPYC).", "Together these used 12 vCPU-minutes."]}}